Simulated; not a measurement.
{"formula": "La2NiPdN", "space_group": "P4/mmm", "property": "plasma frequency and Fermi velocity", "method": {"name": "r²SCAN", "program": "The DFT code and BoltzTraP2 26.3.1", "known_error": "In our tests on 28 metals, its plasma frequencies missed the measured ones by 13% in the median and were mostly too high, most of all in the magnets Fe and FeSn, at 1.7 and 2.6 times the measured."}, "notes": ["BoltzTraP2 interpolated the bands from 195 irreducible k-points. The sums over the Fermi surface are at 300 K, without spin–orbit coupling. The plasma frequency is Drude's, unscreened. All electrons are taken to have one mean free path λ, which isn't calculated. Correlations that make electrons heavier are left out.", "These are the figures of the magnetic order that is given, and can change much with that order."], "caution": "The crystal's structure or ground state is in some doubt; see the notes after the results.", "structure": {"cell": {"a": 5.187, "c": 3.676}, "sites": [["La", "2e", 0, 0.5, 0.5], ["Ni", "1a", 0, 0, 0], ["Pd", "1c", 0.5, 0.5, 0], ["N", "1b", 0, 0, 0.5]], "relaxed_in": "r²SCAN", "starting_structure": "a calculated one from the Alexandria database"}, "values": {"plasma_frequency_eV": 3.91, "rms_fermi_velocity_1e5_m_per_s": 4.27, "resistivity_times_mean_free_path_1e-16_ohm_m2": 15.2, "lowest_plasma_frequency_eV": 3.63, "highest_plasma_frequency_eV": 4.41, "resistivity_times_mean_free_path_along_best_axis_1e-16_ohm_m2": 11.8, "resistivity_times_mean_free_path_along_worst_axis_1e-16_ohm_m2": 17.9, "spin_polarisation_of_current_percent": 25}, "ground_state": {"method": "r²SCAN", "program": "dft", "energy_above_hull_meV_per_atom": 98, "magnetic_order": "ferromagnetic"}, "notes_on_the_results": {"notes": ["The plasma frequency is 3.63 eV in the ab plane and 4.41 along c, with a root mean square of 3.91.", "The resistivity times λ is 17.9 × 10⁻¹⁶ Ω m² in the ab plane and 11.8 along c, with a harmonic mean of 15.2.", "The mean plasma frequency is 3.09 eV for the majority spin and 2.40 eV for the minority spin, which add in squares. In these sums the two spins have 0.27 and 0.36 states per eV and atom, with root-mean-square velocities of 5.14 and 3.46 × 10⁵ m/s. With one relaxation time, the current's spin polarisation is 25%, in favour of the majority spin.", "The remaining notes are on the crystal's structure and ground state.", "DFT often gives a metal weak moments that the real one lacks, so this one's may not be real."]}, "run_times": {"this_property": ["r²SCAN single point with band energies (5 atoms, 896 k-points, bands at 90 k-points, spin-polarised): 19 s on 4 vCPUs (AMD EPYC).", "r²SCAN single point with band energies, 2 runs (5 atoms, 896 k-points, spin-polarised): 11 s (bands at 195 k-points) and 20 s (bands at 320 k-points) on 16 vCPUs (AMD EPYC).", "BoltzTraP2, band interpolation and Boltzmann transport, 2 runs (5 atoms, 11 bands): 9 s (195 irreducible k-points) and 10 s (90 irreducible k-points) on 4 vCPUs (AMD EPYC).", "Together these used 11 vCPU-minutes."]}}